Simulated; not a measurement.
{"formula": "C4H15N9O12", "space_group": "P-1", "property": "electric field gradients and quadrupole couplings", "method": {"name": "r²SCAN+rVV10", "program": "dft", "known_error": "In our tests on 74 crystals, 83 quadrupole couplings of various elements lay typically 10% from the measured ones, and within 25% four times in five, though small ones can be far off."}, "notes": ["The gradients are for atoms at rest. Vzz is the tensor's principal value of largest size. A coupling is the size of eQVzz/h, for the isotope's tabulated quadrupole moment Q (Stone, IAEA, INDC(NDS)-0833, 2021). A site's number counts its element's sites in the structure's order.", "Our tests had no ²H, and no ¹⁴N in a molecule. Where water or a CH₃, NH₃ or NH₄ group turns, a measured coupling is an average, and can be far smaller.", "The remaining notes are on the crystal's structure and ground state.", "In a crystal of molecules, the gap in r²SCAN+rVV10 was typically 35 to 45% narrower than by G₀W₀ in our tests."], "caution": "Some of these results are doubtful; see the notes after them.", "structure": {"cell": {"a": 7.906, "b": 8.537, "c": 11.035, "alpha": 108.41, "beta": 92.76, "gamma": 104.31}, "sites": [["C", "2i", 0.0025, 0.3602, 0.3185], ["C", "2i", 0.0328, 0.5313, 0.3141], ["C", "2i", 0.323, 0.4684, 0.1084], ["C", "2i", 0.3852, 0.6191, 0.0743], ["H", "2i", 0.0494, 0.4591, 0.7636], ["H", "2i", 0.1005, 0.8905, 0.0648], ["H", "2i", 0.1155, 0.0423, 0.6582], ["H", "2i", 0.1575, 0.2028, 0.5973], ["H", "2i", 0.2103, 0.9103, 0.4348], ["H", "2i", 0.1979, 0.9063, 0.2083], ["H", "2i", 0.2316, 0.0803, 0.1617], ["H", "2i", 0.2924, 0.214, 0.7274], ["H", "2i", 0.3229, 0.9252, 0.0929], ["H", "2i", 0.3116, 0.6171, -0.0122], ["H", "2i", 0.3473, 0.6991, 0.5101], ["H", "2i", 0.3544, 0.0416, 0.8822], ["H", "2i", 0.4196, 0.9719, 0.6301], ["H", "2i", 0.4403, 0.202, 0.4999], ["H", "2i", 0.483, 0.3253, 0.4021], ["O", "2i", 0.076, 0.1678, 0.4064], ["O", "2i", 0.1089, 0.2082, 0.051], ["O", "2i", 0.1289, 0.3579, 0.9238], ["O", "2i", 0.1404, 0.8105, 0.3569], ["O", "2i", 0.1493, 0.9237, 0.7929], ["O", "2i", 0.2265, 0.7223, 0.8407], ["O", "2i", 0.2194, 0.4368, 0.4822], ["O", "2i", 0.3197, 0.0557, 0.5591], ["O", "2i", 0.3569, 0.3092, 0.2392], ["O", "2i", 0.4603, 0.1329, 0.9324], ["O", "2i", 0.4793, 0.9011, 0.668], ["O", "2i", 0.4847, 0.4282, 0.71], ["N", "2i", 0.1012, 0.3176, 0.404], ["N", "2i", 0.1301, 0.7675, 0.7743], ["N", "2i", 0.1449, 0.6676, 0.3916], ["N", "2i", 0.1823, 0.3386, 0.0249], ["N", "2i", 0.2123, 0.9496, 0.1317], ["N", "2i", 0.2134, 0.1348, 0.6414], ["N", "2i", 0.3993, 0.4467, 0.2161], ["N", "2i", 0.4742, 0.7561, 0.5603], ["N", "2i", 0.4811, 0.2517, 0.867]], "relaxed_in": "r²SCAN+rVV10", "starting_structure": "a measured one from the Crystallography Open Database"}, "values": {"sites": {"C1": {"Vzz_1e21_V_per_m2": -3.43, "asymmetry": 0.95}, "C2": {"Vzz_1e21_V_per_m2": 2.22, "asymmetry": 0.67}, "C3": {"Vzz_1e21_V_per_m2": -3.47, "asymmetry": 0.96}, "C4": {"Vzz_1e21_V_per_m2": 2.31, "asymmetry": 0.67}, "H1": {"Vzz_1e21_V_per_m2": 2.66, "asymmetry": 0.06, "isotope": "2H", "quadrupole_coupling_size_MHz": 0.184, "highest_NQR_line_MHz": 0.141}, "H2": {"Vzz_1e21_V_per_m2": 2.77, "asymmetry": 0.01, "isotope": "2H", "quadrupole_coupling_size_MHz": 0.192, "highest_NQR_line_MHz": 0.144}, "H3": {"Vzz_1e21_V_per_m2": 2.79, "asymmetry": 0.07, "isotope": "2H", "quadrupole_coupling_size_MHz": 0.193, "highest_NQR_line_MHz": 0.148}, "H4": {"Vzz_1e21_V_per_m2": 3.03, "asymmetry": 0.05, "isotope": "2H", "quadrupole_coupling_size_MHz": 0.21, "highest_NQR_line_MHz": 0.16}, "H5": {"Vzz_1e21_V_per_m2": 2.15, "asymmetry": 0.24, "isotope": "2H", "quadrupole_coupling_size_MHz": 0.149, "highest_NQR_line_MHz": 0.12}, "H6": {"Vzz_1e21_V_per_m2": 3.08, "asymmetry": 0.02, "isotope": "2H", "quadrupole_coupling_size_MHz": 0.213, "highest_NQR_line_MHz": 0.161}, "H7": {"Vzz_1e21_V_per_m2": 2.91, "asymmetry": 0.02, "isotope": "2H", "quadrupole_coupling_size_MHz": 0.201, "highest_NQR_line_MHz": 0.152}, "H8": {"Vzz_1e21_V_per_m2": 2.57, "asymmetry": 0.06, "isotope": "2H", "quadrupole_coupling_size_MHz": 0.178, "highest_NQR_line_MHz": 0.136}, "H9": {"Vzz_1e21_V_per_m2": 2.86, "asymmetry": 0.03, "isotope": "2H", "quadrupole_coupling_size_MHz": 0.197, "highest_NQR_line_MHz": 0.15}, "H10": {"Vzz_1e21_V_per_m2": 2.64, "asymmetry": 0.05, "isotope": "2H", "quadrupole_coupling_size_MHz": 0.182, "highest_NQR_line_MHz": 0.139}, "H11": {"Vzz_1e21_V_per_m2": 2.39, "asymmetry": 0.1, "isotope": "2H", "quadrupole_coupling_size_MHz": 0.165, "highest_NQR_line_MHz": 0.128}, "H12": {"Vzz_1e21_V_per_m2": 3.07, "asymmetry": 0.21, "isotope": "2H", "quadrupole_coupling_size_MHz": 0.212, "highest_NQR_line_MHz": 0.17}, "H13": {"Vzz_1e21_V_per_m2": 1.96, "asymmetry": 0.38, "isotope": "2H", "quadrupole_coupling_size_MHz": 0.135, "highest_NQR_line_MHz": 0.114}, "H14": {"Vzz_1e21_V_per_m2": 2.18, "asymmetry": 0.07, "isotope": "2H", "quadrupole_coupling_size_MHz": 0.15, "highest_NQR_line_MHz": 0.115}, "H15": {"Vzz_1e21_V_per_m2": 2.93, "asymmetry": 0.06, "isotope": "2H", "quadrupole_coupling_size_MHz": 0.203, "highest_NQR_line_MHz": 0.155}, "O1": {"Vzz_1e21_V_per_m2": 21.3, "asymmetry": 0.88, "isotope": "17O", "quadrupole_coupling_size_MHz": 13.2, "highest_NQR_line_MHz": 3.55}, "O2": {"Vzz_1e21_V_per_m2": 20.8, "asymmetry": 0.92, "isotope": "17O", "quadrupole_coupling_size_MHz": 12.9, "highest_NQR_line_MHz": 3.45}, "O3": {"Vzz_1e21_V_per_m2": 20.8, "asymmetry": 1.0, "isotope": "17O", "quadrupole_coupling_size_MHz": 12.8, "highest_NQR_line_MHz": 3.4}, "O4": {"Vzz_1e21_V_per_m2": 20.4, "asymmetry": 0.59, "isotope": "17O", "quadrupole_coupling_size_MHz": 12.6, "highest_NQR_line_MHz": 3.58}, "O5": {"Vzz_1e21_V_per_m2": 20.9, "asymmetry": 0.86, "isotope": "17O", "quadrupole_coupling_size_MHz": 12.9, "highest_NQR_line_MHz": 3.5}, "O6": {"Vzz_1e21_V_per_m2": -20.9, "asymmetry": 0.94, "isotope": "17O", "quadrupole_coupling_size_MHz": 13.0, "highest_NQR_line_MHz": 3.46}, "O7": {"Vzz_1e21_V_per_m2": -20.7, "asymmetry": 0.98, "isotope": "17O", "quadrupole_coupling_size_MHz": 12.8, "highest_NQR_line_MHz": 3.4}, "O8": {"Vzz_1e21_V_per_m2": 28.2, "asymmetry": 0.06, "isotope": "17O", "quadrupole_coupling_size_MHz": 17.4, "highest_NQR_line_MHz": 5.23}, "O9": {"Vzz_1e21_V_per_m2": 21.0, "asymmetry": 0.88, "isotope": "17O", "quadrupole_coupling_size_MHz": 13.0, "highest_NQR_line_MHz": 3.51}, "O10": {"Vzz_1e21_V_per_m2": 19.8, "asymmetry": 0.67, "isotope": "17O", "quadrupole_coupling_size_MHz": 12.3, "highest_NQR_line_MHz": 3.43}, "O11": {"Vzz_1e21_V_per_m2": 26.4, "asymmetry": 0.65, "isotope": "17O", "quadrupole_coupling_size_MHz": 16.3, "highest_NQR_line_MHz": 4.58}, "O12": {"Vzz_1e21_V_per_m2": -21.1, "asymmetry": 0.93, "isotope": "17O", "quadrupole_coupling_size_MHz": 13.1, "highest_NQR_line_MHz": 3.49}, "N1": {"Vzz_1e21_V_per_m2": 1.96, "asymmetry": 0.23, "Vzz_axis": "at 35° to its shortest bond (to O)", "isotope": "14N", "quadrupole_coupling_size_MHz": 0.971, "highest_NQR_line_MHz": 0.785}, "N2": {"Vzz_1e21_V_per_m2": 1.86, "asymmetry": 0.37, "Vzz_axis": "at 35° to its shortest bond (to O)", "isotope": "14N", "quadrupole_coupling_size_MHz": 0.918, "highest_NQR_line_MHz": 0.774}, "N3": {"Vzz_1e21_V_per_m2": -10.5, "asymmetry": 0.77, "Vzz_axis": "at 33° to its shortest bond (to C)", "isotope": "14N", "quadrupole_coupling_size_MHz": 5.19, "highest_NQR_line_MHz": 4.89}, "N4": {"Vzz_1e21_V_per_m2": 1.74, "asymmetry": 0.4, "Vzz_axis": "at 28° to its shortest bond (to O)", "isotope": "14N", "quadrupole_coupling_size_MHz": 0.861, "highest_NQR_line_MHz": 0.732}, "N5": {"Vzz_1e21_V_per_m2": 0.63, "asymmetry": 0.73, "Vzz_axis": "at 13° to the line to its nearest atom, an H", "isotope": "14N", "quadrupole_coupling_size_MHz": 0.309, "highest_NQR_line_MHz": 0.289}, "N6": {"Vzz_1e21_V_per_m2": 7.34, "asymmetry": 0.14, "Vzz_axis": "towards a neighbouring O", "isotope": "14N", "quadrupole_coupling_size_MHz": 3.63, "highest_NQR_line_MHz": 2.85}, "N7": {"Vzz_1e21_V_per_m2": 1.84, "asymmetry": 0.14, "Vzz_axis": "at 34° to its shortest bond (to O)", "isotope": "14N", "quadrupole_coupling_size_MHz": 0.909, "highest_NQR_line_MHz": 0.713}, "N8": {"Vzz_1e21_V_per_m2": 8.71, "asymmetry": 0.16, "Vzz_axis": "towards a neighbouring O", "isotope": "14N", "quadrupole_coupling_size_MHz": 4.3, "highest_NQR_line_MHz": 3.4}, "N9": {"Vzz_1e21_V_per_m2": -10.6, "asymmetry": 0.8, "Vzz_axis": "at 31° to its shortest bond (to C)", "isotope": "14N", "quadrupole_coupling_size_MHz": 5.23, "highest_NQR_line_MHz": 4.96}}}, "ground_state": {"method": "r²SCAN+rVV10", "program": "dft", "energy_above_hull_meV_per_atom": 583, "magnetic_order": "none"}, "notes_on_the_results": {"notes": ["By Löwdin's projections, N3's p orbital along the axis of Vzz holds 1.51 electrons, and the two across it 1.06 each on average; N8's p orbital along the axis of Vzz holds 1.01 electrons, and the two across it 1.43 each on average; N9's p orbital along the axis of Vzz holds 1.51 electrons, and the two across it 1.06 each on average. These counts move charge from anions to cations, so they compare only between sites with like neighbours, and to about 0.03 electron. In our tests such counts followed large changes of a gradient, but not always those of about 10%.", "Where the asymmetry is near 1, Vzz's sign and axis say little."]}, "run_times": {"this_property": ["r²SCAN+rVV10 single point with electric field gradients (80 atoms, 60 k-points): 70 s on 16 vCPUs (Intel Xeon).", "r²SCAN+rVV10 single point (80 atoms, 60 k-points): 1.7 min on 16 vCPUs (Intel Xeon).", "Together these used 45 vCPU-minutes."]}}